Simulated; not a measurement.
{"formula": "SrAl2O(BO3)2", "space_group": "R-3c", "property": "electronic permittivity and Born charges", "method": {"name": "HSE06 perturbation theory, with the ions held, on the structure from r²SCAN", "program": "dft", "known_error": "In our tests of HSE06 on 19 crystals without moments, the electronic permittivity was typically 2% from the measured one, and at worst 35% too low."}, "notes": ["The indices and the reflectance, at normal incidence, hold well below the gap and above the vibrations, and the polarisability is by Clausius and Mossotti's relation. A single permittivity is a mean over directions, and the single index and the reflectance follow from the mean electronic permittivity. The principal indices are listed lowest first, and the birefringence is their spread.", "Tensors have x along a and y in the plane of a and b, and a Born tensor is that of the atom at its site's listed position, with a row for each direction of the field. An element's sites are numbered in the structure's order.", "The structure's stability wasn't tested in HSE06.", "The remaining notes are on the crystal's structure and ground state.", "The gap in r²SCAN is typically 20 to 30% too narrow, by our tests."], "structure": {"cell": {"a": 4.915, "c": 47.997}, "sites": [["Sr", "6b", 0, 0, 0], ["Al", "12c", 0, 0, 0.215], ["B", "12c", 0, 0, 0.1327], ["O", "6a", 0, 0, 0.25], ["O", "36f", 0.0293, 0.4229, 0.0327]], "relaxed_in": "r²SCAN", "starting_structure": "a measured one from the Crystallography Open Database"}, "values": {"electronic_permittivity": 2.31, "refractive_index": 1.52, "principal_refractive_indices": [1.474, 1.543, 1.543], "birefringence": 0.069, "reflectance_below_the_gap": 0.043, "electronic_polarisability_Å3_per_formula_unit": 12.1, "electronic_permittivity_tensor": [[2.38, 0, 0], [0, 2.38, 0], [0, 0, 2.17]], "born_charges_e": [{"site": "Sr", "mean": 2.39, "tensor": [[2.45, 0.04, 0], [-0.04, 2.45, 0], [0, 0, 2.26]]}, {"site": "Al", "mean": 2.72, "tensor": [[2.64, 0.13, 0], [-0.13, 2.64, 0], [0, 0, 2.88]]}, {"site": "B", "mean": 2.1, "tensor": [[2.83, -0.07, 0], [0.07, 2.83, 0], [0, 0, 0.63]]}, {"site": "O1", "mean": -1.72, "tensor": [[-1.22, 0, 0], [0, -1.22, 0], [0, 0, -2.71]]}, {"site": "O2", "mean": -1.72, "tensor": [[-2.13, -0.58, 0.22], [-0.59, -1.93, -0.12], [0.24, -0.07, -1.1]]}]}, "ground_state": {"method": "r²SCAN", "program": "dft", "energy_above_hull_meV_per_atom": 22, "magnetic_order": "none"}, "run_times": {"this_property": ["HSE06 single point (24 atoms, 16 k-points): 14 s on 16 vCPUs (AMD EPYC).", "HSE06 DFPT permittivity and Born charges with their ground state (24 atoms, 16 k-points): 7.3 min on 16 vCPUs (AMD EPYC).", "Together these used 2.0 vCPU-hours."]}}